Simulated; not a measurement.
{"material": "amorphous Ge₄₄Te₅₆", "nominal_atomic_percent": {"Ge": 44.0, "Te": 56.0}, "how_its_cells_were_made": "A learned potential (a NEP) cooled 6 melts of about 100 atoms (starting temperature 1200 K) at 0.7 to 2.1 K/ps, under 0.3 GPa, and another, PET-MAD, annealed them. VASP, in r²SCAN+rVV10 without spin, then relaxed each glass's atoms and volume at 0 K. The melts were cooled under a load, which was chosen to bring six trial glasses near their measured densities. So fast a quench leaves more disorder than a real glass has, and the composition may really crystallise or unmix.", "cell": "Number 1 of 6. One cell's values scatter about the glass's.", "atoms_in_the_cell": {"Ge": 44, "Te": 56}, "structure": {"method": "A learned potential's quench, last relaxed in r²SCAN+rVV10 by our DFT code.", "cubic_cell_side_angstrom": 14.694, "positions_angstrom": {"Ge": [[0.36, 9.39, 14.45], [11.33, 1.1, 8.37], [11.1, 4.8, 5.34], [1.79, 4.9, 2.84], [4.57, 3.39, 10.75], [5.38, 2.39, 0.14], [0.19, 12.86, 6.34], [1.66, 13.47, 9.9], [0.05, 8.73, 7.45], [14.61, 10.86, 12.18], [7.42, 13.99, 14.21], [5.76, 5.9, 2.8], [4.5, 6.73, 8.87], [8.43, 12.8, 4.75], [13.63, 1.31, 12.9], [10.49, 10.86, 10.22], [2.1, 1.36, 1.67], [6.69, 12.22, 9.77], [11.13, 6.78, 10.23], [3.93, 2.89, 7.5], [13.56, 6.09, 13.48], [8.27, 14.31, 6.71], [13.92, 7.2, 3.52], [10.79, 3.86, 12.8], [13.67, 10.85, 3.24], [13.05, 0.27, 2.94], [12.86, 3.15, 1.29], [7.71, 3.28, 7.84], [14.06, 12.6, 10.3], [8.1, 3.21, 12.67], [1.95, 6.53, 11.65], [5.73, 5.93, 13.14], [9.5, 6.95, 3.04], [11.07, 4.69, 8.87], [3.89, 10.51, 8.96], [12.83, 7.72, 11.73], [11.57, 11.84, 4.02], [0.52, 12.25, 1.86], [9.64, 14.52, 3.1], [7.01, 9.25, 2.04], [6.11, 12.2, 5.55], [1.86, 13.71, 13.26], [6.76, 11.81, 2.32], [8.47, 10.69, 13.53]], "Te": [[0.57, 9.4, 4.66], [13.27, 11.57, 8.05], [2.81, 12.58, 7.66], [9.11, 5.54, 7.24], [12.98, 3.2, 7.8], [7.32, 4.33, 0.3], [12.22, 14.04, 5.33], [8.93, 13.62, 9.1], [2.71, 4.61, 9.18], [11.8, 9.97, 12.56], [6.38, 1.03, 12.51], [13.3, 2.83, 3.82], [5.73, 4.08, 6.07], [12.34, 14.47, 10.89], [10.64, 12.42, 1.68], [2.87, 8.52, 7.43], [11.34, 1.46, 0.01], [7.26, 7.79, 4.29], [13.57, 4.09, 11.8], [2.02, 1.85, 6.0], [3.37, 7.16, 3.35], [3.69, 4.02, 13.18], [14.47, 6.12, 6.37], [3.65, 14.43, 0.32], [9.59, 13.16, 13.11], [10.01, 2.7, 10.23], [9.43, 4.36, 3.23], [7.94, 10.02, 10.97], [6.81, 4.8, 10.76], [5.02, 7.77, 0.84], [5.68, 14.69, 6.31], [1.68, 0.97, 11.56], [0.35, 8.57, 10.57], [9.21, 8.43, 0.82], [1.28, 6.82, 14.35], [4.49, 11.33, 3.73], [9.54, 6.45, 12.22], [0.59, 2.94, 0.19], [9.41, 1.89, 6.2], [2.78, 11.72, 11.74], [1.13, 14.32, 3.42], [4.24, 7.84, 11.36], [11.91, 5.57, 0.75], [4.97, 1.21, 9.2], [0.28, 0.56, 7.75], [10.8, 8.73, 8.55], [2.31, 5.42, 5.5], [5.97, 11.76, 14.34], [9.77, 10.68, 5.48], [14.12, 13.21, 14.34], [6.38, 10.52, 7.59], [11.48, 7.55, 4.75], [3.8, 2.97, 2.86], [7.19, 0.33, 1.9], [12.94, 9.09, 1.48], [2.34, 10.56, 1.12]]}}, "density": {"method": "The volume that VASP's r²SCAN+rVV10 gave after the learned potential's quench.", "known_error": "It was about 4% under the measured density in 32 chalcogenide glasses and films.", "g_per_cm3": 5.41}, "thermal_conductivity": {"method": "Calculated by the harmonic theory of Allen and Feldman, in r²SCAN+rVV10 without spin, by our plane-wave PAW DFT code. That relaxed the cell's atoms again at its volume, to 0.003 eV/Å, and found its force constants by perturbation theory, at 300 eV and Γ. They were interpolated to 4×4×4 wavevectors. The long-ranged forces of the Born charges are left out in this cell, where the filled and empty levels at that k-point, which may be a defect's, lie within 0.5 eV, and the levels there are smeared by 0.05 eV. A mode's diffusivity sums its couplings to the others by the heat flux, and we gave that sum's delta function a Gaussian's standard deviation of 0.31 meV, which is four spacings of the lower half of the modes. The modes have Bose–Einstein statistics, and the structure is frozen at every temperature. Anharmonicity, the long free paths of sound waves, any electrons' heat and a film's interfaces are left out.", "known_error": "It usually reads low, and it failed its check on changes. For about 35 chalcogenide glasses and films at room temperature, it gave a median of about 0.75 of the measured value, and 0.6 to 1.15 for eight in ten. Most bulk selenides read about 0.7, as did Ge₂Sb₂Te₅, the best-measured film, while one laboratory's films and two Te-rich glasses mostly read high. It followed the changes among bulk Ge–Ga–Se glasses, but among like tellurides it did worse than assuming none. Other temperatures are unchecked, and many such glasses soften or crystallise below 600 K.", "at_300_k_w_per_m_k": 0.147, "along_x_y_and_z_at_300_k_w_per_m_k": [0.134, 0.154, 0.153], "by_temperature_w_per_m_k": {"100 K": 0.138, "150 K": 0.143, "200 K": 0.145, "250 K": 0.147, "300 K": 0.147, "400 K": 0.148, "500 K": 0.148, "600 K": 0.148}}, "notes_on_the_results": {"remarks": ["4 of the 6 melts showed Bragg peaks at first, and ended amorphous only when cooled again, faster."]}, "run_times": ["r²SCAN+rVV10 relaxation, perturbation theory and Allen–Feldman sums in our DFT code (100 atoms): 1,006 s on 16 vCPUs (AMD EPYC)."]}